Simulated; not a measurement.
{"formula": "HgAlICl4", "space_group": "C2/m", "property": "relaxed structure and formation energy", "method": {"name": "r²SCAN+rVV10", "program": "dft", "known_error": "On crystals of molecules or chains in our tests, it missed measured formation enthalpies by 0.07 eV per atom and volumes by 3% on average. Its competing phases and elements may have used any of our builds. Put on one zero, their energies agreed within 0.13 meV per atom in nine of ten, but about one magnetic run in fifty ended in another state."}, "notes": ["The values with spin–orbit coupling rest on a further run, with no atom moved. All the others leave it out.", "The hull is built from a list of measured and predicted phases of these elements, in the same method. Most of those were relaxed by a learned potential and then loosely by DFT, which in a few left the potential's cell as it was.", "A label such as Cl1 counts that element's sites, in the structure's order.", "Our list of phases has no other structure of this formula, so none was compared.", "The gap of a halide in r²SCAN+rVV10 is typically 25 to 35% too narrow, by our tests.", "With spin–orbit coupling a gap in r²SCAN+rVV10 is usually too narrow, so it needn't be nearer the real one than the gap without."], "structure": {"cell": {"a": 10.247, "b": 10.26, "c": 9.717, "beta": 98.84}, "sites": [["Hg", "4i", 0.1835, 0, 0.0216], ["Al", "4i", 0.3805, 0, 0.7643], ["I", "4i", 0.032, 0, 0.2236], ["Cl", "4i", 0.2482, 0, 0.5767], ["Cl", "4i", 0.4168, 0, 0.2583], ["Cl", "8j", 0.1648, 0.3373, 0.1039]], "relaxed_in": "r²SCAN+rVV10", "before_relaxation": {"source": "a calculated one from the Alexandria database", "space_group": "C2/m", "cell": {"a": 10.582, "b": 11.615, "c": 10.229, "beta": 99.57}, "sites": [["Hg", "4i", 0.1781, 0, 0.0028], ["Al", "4i", 0.3668, 0, 0.7625], ["I", "4i", 0.0536, 0, 0.2125], ["Cl", "4i", 0.2322, 0, 0.5851], ["Cl", "4i", 0.4368, 0, 0.2574], ["Cl", "8j", 0.176, 0.3541, 0.1107]]}}, "values": {"formation_energy_eV_per_atom": -1.248, "energy_above_hull_meV_per_atom": 64, "cohesive_energy_eV_per_atom": 2.85, "band_gap_eV": 2.71, "gap_is_direct": true, "least_direct_gap_eV": 2.71, "density_g_per_cm3": 3.27, "volume_Å3_per_atom": 36.05, "magnetic_order": "none", "formation_energy_with_spin_orbit_eV_per_atom": -1.245, "band_gap_with_spin_orbit_eV": 2.57, "least_direct_gap_with_spin_orbit_eV": 2.57, "dimensions_of_bonding": 1, "is_polar": false, "nearest_neighbours_Å": {"Al–Cl": 2.1, "Hg–I": 2.68}, "neighbours": {"Hg": "2 I at 2.68 and 2.99 Å and 3 Cl (2 at 2.70 and 1 at 3.05 Å) [2 more Cl at 3.56 Å]", "Al": "4 Cl (1 at 2.10, 1 at 2.12 and 2 at 2.20 Å) [AlCl₄ tetrahedron, angles 99 to 115°]", "I": "2 Hg at 2.68 and 2.99 Å (82° apart)", "Cl1": "1 Al at 2.10 Å", "Cl2": "1 Al at 2.12 Å and 1 Hg at 3.05 Å (Al–Cl–Hg 126°)", "Cl3": "1 Al at 2.20 Å and 1 Hg at 2.70 Å (Al–Cl–Hg 89°)"}, "shortest_distances_of_other_pairs_Å": {"Hg–Al": 3.45, "Hg–Hg": 3.72}, "lowest_mixture_of_other_formulas": [{"formula": "AlCl3", "space_group": "C2/m", "share_of_atoms": 0.571, "formation_energy_eV_per_atom": -1.856, "structure_is_from": "the Materials Project"}, {"formula": "HgCl2", "space_group": "Pnma", "share_of_atoms": 0.214, "formation_energy_eV_per_atom": -0.845, "structure_is_from": "the Materials Project"}, {"formula": "HgI2", "space_group": "Cmc2_1", "share_of_atoms": 0.214, "formation_energy_eV_per_atom": -0.332, "structure_is_from": "the Materials Project"}], "energy_above_that_mixture_meV_per_atom": 64}, "notes_on_the_results": {"notes": ["DFT reaches this structure both by itself and after a learned potential has taken the relaxation's first steps. No distortion of lower symmetry was looked for, except any that an order of spins or orbitals brings, so the crystal may be unstable against one.", "Through its 2 I and 3 Cl, Hg shares edges with 1 Hg and 1 Al, and a corner with 1 Al. Through its 4 Cl, Al shares an edge with 1 Hg, and a corner with 1 Hg.", "The strongest bonds, judged by their lengths, form chains, and the shortest contact between those is Cl–Cl at 3.38 Å.", "The formation energy is relative to solid Hg, fcc Al, solid I₂ and Cl₂ molecules.", "No moments survive from a start with parallel spins.", "The band gap is direct, at the zone-boundary point k = (1, 0, −0.5). The valence bands are as high at a point near k = (0, 0.67, 0.5), to within 0.01 eV. The conduction bands are as low at a point near k = (0.12, 0, 0.05), to within 0.01 eV. Here k is in the reciprocal axes of the conventional cell."]}, "run_times": {"relaxation_and_ground_state": ["The learned potential PET-MAD, first guess at the structure, which DFT may not use (14 atoms): 10 s on 4 vCPUs (Intel Xeon).", "r²SCAN+rVV10 single point, 3 runs (14 atoms): from 16 s (16 k-points) to 25 s (18 k-points, spin-polarised) on 4 vCPUs (Intel Xeon), summing to 65 s.", "r²SCAN+rVV10 relaxation, 5 runs (14 atoms): from 5 s (16 k-points, 2 steps) to 19 s (75 k-points, 2 steps) on 16 vCPUs, summing to 55 s.", "r²SCAN+rVV10 single point with band energies, 2 runs (14 atoms, 24 k-points): 12 s (bands at 52 k-points) and 12 s (bands at 26 k-points) on 16 vCPUs (Intel Xeon).", "r²SCAN+rVV10 single point with band energies (14 atoms, 24 k-points, bands at 10 k-points): 18 s on 4 vCPUs (Intel Xeon).", "r²SCAN+rVV10+SOC single point with band energies, 2 runs (14 atoms, 16 k-points): 18 s (with a search for the band edges over many further k-points) and 22 s (bands at 11 k-points) on 16 vCPUs (Intel Xeon).", "Together these used 38 vCPU-minutes."]}}